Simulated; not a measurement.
{"formula": "V6CoPd", "space_group": "Pm-3", "property": "relaxed structure and formation energy", "method": {"name": "r²SCAN", "program": "dft", "known_error": "On magnetic metals in our tests, it missed measured formation enthalpies by 0.08 eV per atom and volumes by 2% on average. Its competing phases and elements may have used any of our builds. Put on one zero, their energies agreed within 0.13 meV per atom in nine of ten, but about one magnetic run in fifty ended in another state."}, "notes": ["A learned potential took the relaxation's first steps, and DFT finished it. No distortion of lower symmetry was looked for, except any that an order of spins or orbitals brings, so the crystal may be unstable against one.", "The hull is built from a list of measured and predicted phases of these elements, in the same method. Most of those were relaxed by a learned potential and then loosely by DFT, which in a few left the potential's cell as it was.", "In our tests the cohesive energies of 22 transition metals missed by 0.4 eV per atom on average, and a compound carries its elements' errors in proportion.", "The states at the Fermi level are averaged over about 0.1 eV.", "Our list of phases has no other structure of this formula, so none was compared.", "r²SCAN puts the magnetic metals Cr, Fe and Co too low in energy beside many of their compounds, so one that has been made can seem unstable, most of all where that element is among its competing phases. In our tests, the formation energies of CoSb, Co₂P, Zr₂Co, HfCo₂, FeGe, FeSi and Cr₃Si lay about 0.1 to 0.2 eV per atom above measured ones, but those of Pt's alloys with Cr or Fe (CrPt₃, FePt, FePt₃ and Fe₃Pt) lay about as far below.", "r²SCAN can give a metal moments that are too large, or that the real one lacks, and can choose the wrong order."], "structure": {"cell": {"a": 4.705}, "sites": [["V", "6f", 0.2437, 0, 0.5], ["Co", "1a", 0, 0, 0], ["Pd", "1b", 0.5, 0.5, 0.5]], "relaxed_in": "r²SCAN", "before_relaxation": {"source": "a calculated one, made by putting other elements into a structure from the Materials Project or the Crystallography Open Database and relaxing it with the learned potential PET-OMat", "space_group": "Pm-3", "cell": {"a": 4.73}, "sites": [["V", "6f", 0.2431, 0, 0.5], ["Co", "1a", 0, 0, 0], ["Pd", "1b", 0.5, 0.5, 0.5]]}}, "values": {"formation_energy_eV_per_atom": -0.135, "energy_above_hull_meV_per_atom": 26, "cohesive_energy_eV_per_atom": 4.74, "band_gap_eV": 0.0, "states_at_fermi_level_per_eV_per_atom": 0.97, "unenhanced_sommerfeld_coefficient_mJ_per_K2_per_mol_of_atoms": 2.28, "density_g_per_cm3": 7.51, "volume_Å3_per_atom": 13.02, "magnetic_order": "ferromagnetic", "kind_of_order_is_decided_in_this_method": true, "net_moment_μB_per_formula_unit": 0.71, "dimensions_of_bonding": 3, "is_polar": false, "nearest_neighbours_Å": {"V–V": 2.29, "V–Co": 2.62, "V–Pd": 2.64}, "neighbours": {"V": "10 V (1 at 2.29, 1 at 2.41 and 8 at 2.88 Å), 2 Co at 2.62 Å and 2 Pd at 2.64 Å", "Co": "12 V at 2.62 Å [icosahedron]", "Pd": "12 V at 2.64 Å [icosahedron]"}, "lowest_mixture_of_other_formulas": [{"formula": "V3Co", "space_group": "Pm-3n", "share_of_atoms": 0.5, "formation_energy_eV_per_atom": -0.16, "structure_is_from": "the Materials Project"}, {"formula": "V5Pd", "space_group": "C2/m", "share_of_atoms": 0.321, "formation_energy_eV_per_atom": -0.126, "structure_is_by_analogy": true}, {"formula": "V3Pd2", "space_group": "I4/mmm", "share_of_atoms": 0.179, "formation_energy_eV_per_atom": -0.228, "structure_is_from": "OQMD"}], "energy_above_that_mixture_meV_per_atom": 26}, "notes_on_the_results": {"notes": ["The formation energy is relative to bcc V, ferromagnetic fcc Co (lower in r²SCAN than its usual form) and fcc Pd (ferromagnetic in r²SCAN, unlike the real metal; the moments lower that metal by about 10 meV per Pd atom)."]}, "run_times": {"relaxation_and_ground_state": ["The learned potential PET-OMat, first guess at the structure, which DFT may not use (8 atoms): 6 s on 4 vCPUs (Intel Xeon).", "r²SCAN single point, 11 runs (8 atoms): from 5 s (432 k-points, light settings) to 63 s (432 k-points, spin-polarised, light settings) on 4 vCPUs (AMD EPYC), summing to 5.7 min.", "r²SCAN single point, 6 runs (spin-polarised): from 15 s (16 atoms, 6×6×6 k-mesh, light settings) to 41 s (16 atoms, 432 k-points) on 16 vCPUs (AMD EPYC), summing to 2.5 min.", "r²SCAN relaxation, 2 runs (432 k-points, spin-polarised): 11 s (8 atoms, 5 steps) and 55 s (16 atoms, 4 steps) on 16 vCPUs (AMD EPYC).", "r²SCAN single point with band energies (8 atoms, 864 k-points, bands at 121 k-points, spin-polarised): 10 s on 16 vCPUs (AMD EPYC).", "Together these used 84 vCPU-minutes."]}}